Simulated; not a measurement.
{"series": "On amorphous HfF₄, one Hf atom takes one OCH₃ after another", "what_changes": "their number", "about": "These values are gathered from the members' own records, and the series may have further members that aren't given here. A pair of members is compared in the methods that have both. The methods disagree on it if two put it in opposite orders, each by more than any stated margin, and it's otherwise too close to tell if one is within that margin. Signs are counted likewise. A percentage is null where the mean size is within the margin. Agreement between methods doesn't show that they're right.", "quantities": [{"quantity": "the energy to take up the last ligand from its acid, in eV", "methods_and_checks": ["A model of a step in thermal atomic layer etching. Materials and reagents are varied systematically, so this pair needn't be a known or workable etch. Each value is the energy of its equation's right side less the left, so a large positive one is a very unfavourable step. What isn't in square brackets is a gas. Each gas is the one written molecule, though some would condense or form dimers, as those of Al and Ga do strongly. Plane-wave PAW DFT, with no zero-point terms. Learned potentials proposed the structures, r²SCAN+rVV10 converged them, and any other method is a single point on those. RPBE has no dispersion term, so can put a state that dispersion binds, as it does a large adsorbed molecule, far too high. This sort missed our check against the temperatures at which chlorosilanes and TiCl₄ begin to etch fluoride powders, which tests only an order. Over 17 cases, the energy of an atom's whole removal from one flat face in r²SCAN+rVV10 put 28 of 38 like pairs (74%) in the measured order, where the mark was 75% and chance gives 50%. Those cases rest on seven slabs, and no other ligand or sort of surface was tested. With two or more ligands on the atom, one search alone can miss a far lower form. "], "members": [{"member": "1", "note": "[surface] + CH₃OH → [Hf with 1 OCH₃] + HF. Its own record lists a doubt.", "r²SCAN+rVV10": 0.02, "HSE06-D3(BJ)": -0.03, "rev-vdW-DF2": 0.01, "RPBE": 0.25, "ωB97M-V": 0.01}, {"member": "2", "note": "[Hf with 1 OCH₃] + CH₃OH → [Hf with 2 OCH₃] + HF. Its own record lists a doubt.", "r²SCAN+rVV10": 0.07, "HSE06-D3(BJ)": 0.07, "rev-vdW-DF2": 0.05, "RPBE": 0.41, "ωB97M-V": 0.05}, {"member": "3", "note": "[Hf with 2 OCH₃] + CH₃OH → [Hf with 3 OCH₃] + HF. Its own record lists a doubt.", "r²SCAN+rVV10": 0.31, "HSE06-D3(BJ)": 0.24, "rev-vdW-DF2": 0.27, "ωB97M-V": 0.29}, {"member": "4", "note": "[Hf with 3 OCH₃] + CH₃OH → [Hf with 4 OCH₃] + HF. By a learned potential, the surface with 4 OCH₃ on its Hf atom and 4 F fewer is metastable by about 0.3 eV. Its own record lists a doubt.", "r²SCAN+rVV10": 0.5, "HSE06-D3(BJ)": 0.5, "RPBE": 1.05, "ωB97M-V": 0.47}]}, {"quantity": "the energy for the atom to leave with its ligands, in eV", "methods_and_checks": ["A model of a step in thermal atomic layer etching. Materials and reagents are varied systematically, so this pair needn't be a known or workable etch. Each value is the energy of its equation's right side less the left, so a large positive one is a very unfavourable step. What isn't in square brackets is a gas. Each gas is the one written molecule, though some would condense or form dimers, as those of Al and Ga do strongly. Plane-wave PAW DFT, with no zero-point terms. Learned potentials proposed the structures, r²SCAN+rVV10 converged them, and any other method is a single point on those. RPBE has no dispersion term, so can put a state that dispersion binds, as it does a large adsorbed molecule, far too high. This sort missed our check against the temperatures at which chlorosilanes and TiCl₄ begin to etch fluoride powders, which tests only an order. Over 17 cases, the energy of an atom's whole removal from one flat face in r²SCAN+rVV10 put 28 of 38 like pairs (74%) in the measured order, where the mark was 75% and chance gives 50%. Those cases rest on seven slabs, and no other ligand or sort of surface was tested. With two or more ligands on the atom, one search alone can miss a far lower form. "], "members": [{"member": "1", "note": "[Hf with 1 OCH₃] → [vacancy] + HfF₃(OCH₃). Its own record lists a doubt.", "r²SCAN+rVV10": 3.34, "HSE06-D3(BJ)": 3.07, "rev-vdW-DF2": 2.56, "ωB97M-V": 3.38}, {"member": "2", "note": "[Hf with 2 OCH₃] → [vacancy] + HfF₂(OCH₃)₂. Its own record lists a doubt.", "r²SCAN+rVV10": 3.71, "HSE06-D3(BJ)": 3.39, "rev-vdW-DF2": 2.92, "ωB97M-V": 3.75}, {"member": "3", "note": "[Hf with 3 OCH₃] → [vacancy] + HfF(OCH₃)₃. Its own record lists a doubt.", "r²SCAN+rVV10": 3.91, "HSE06-D3(BJ)": 3.62, "rev-vdW-DF2": 3.14, "RPBE": 1.02, "ωB97M-V": 3.95}, {"member": "4", "note": "[Hf with 4 OCH₃] → [vacancy] + Hf(OCH₃)₄. By a learned potential, the surface with 4 OCH₃ on its Hf atom and 4 F fewer is metastable by about 0.3 eV. Its own record lists a doubt.", "r²SCAN+rVV10": 3.97, "HSE06-D3(BJ)": 3.64, "rev-vdW-DF2": 3.17, "ωB97M-V": 4.02}]}, {"quantity": "the energy of the whole removal from this site, in eV", "methods_and_checks": ["A model of a step in thermal atomic layer etching. Materials and reagents are varied systematically, so this pair needn't be a known or workable etch. Each value is the energy of its equation's right side less the left, so a large positive one is a very unfavourable step. What isn't in square brackets is a gas. Each gas is the one written molecule, though some would condense or form dimers, as those of Al and Ga do strongly. Plane-wave PAW DFT, with no zero-point terms. Learned potentials proposed the structures, r²SCAN+rVV10 converged them, and any other method is a single point on those. RPBE has no dispersion term, so can put a state that dispersion binds, as it does a large adsorbed molecule, far too high. This sort missed our check against the temperatures at which chlorosilanes and TiCl₄ begin to etch fluoride powders, which tests only an order. Over 17 cases, the energy of an atom's whole removal from one flat face in r²SCAN+rVV10 put 28 of 38 like pairs (74%) in the measured order, where the mark was 75% and chance gives 50%. Those cases rest on seven slabs, and no other ligand or sort of surface was tested. With two or more ligands on the atom, one search alone can miss a far lower form. "], "members": [{"member": "1", "note": "[surface] + CH₃OH → [vacancy] + HfF₃(OCH₃) + HF. Its own record lists a doubt.", "r²SCAN+rVV10": 3.36, "HSE06-D3(BJ)": 3.04, "rev-vdW-DF2": 2.56, "RPBE": 1.13, "ωB97M-V": 3.39}, {"member": "2", "note": "[surface] + 2 CH₃OH → [vacancy] + HfF₂(OCH₃)₂ + 2 HF. Its own record lists a doubt.", "r²SCAN+rVV10": 3.8, "HSE06-D3(BJ)": 3.44, "rev-vdW-DF2": 2.98, "RPBE": 1.62, "ωB97M-V": 3.8}, {"member": "3", "note": "[surface] + 3 CH₃OH → [vacancy] + HfF(OCH₃)₃ + 3 HF. Its own record lists a doubt.", "r²SCAN+rVV10": 4.31, "HSE06-D3(BJ)": 3.9, "rev-vdW-DF2": 3.46, "RPBE": 2.19, "ωB97M-V": 4.29}, {"member": "4", "note": "[surface] + 4 CH₃OH → [vacancy] + Hf(OCH₃)₄ + 4 HF. Its own record lists a doubt.", "r²SCAN+rVV10": 4.88, "HSE06-D3(BJ)": 4.43, "rev-vdW-DF2": 4.0, "RPBE": 2.81, "ωB97M-V": 4.83}], "agreement": {"margin": 0.03, "all methods but RPBE": {"on_each_member's_sign": {"agree": 4, "disagree": 0}, "on_each_pair's_order": {"agree": 6, "disagree": 0}}, "all methods": {"on_each_member's_sign": {"agree": 4, "disagree": 0}, "on_each_pair's_order": {"agree": 6, "disagree": 0}}, "HSE06-D3(BJ) against r²SCAN+rVV10": {"on_each_member's_sign": {"agree": 4, "disagree": 0}, "on_each_pair's_order": {"agree": 6, "disagree": 0}, "mean_difference": -0.385, "mean_absolute_difference_as_percent_of_the_mean_size": 9.4, "mean_absolute_difference_in_changes_between_members_as_percent_of_their_mean_size": 8.7}, "rev-vdW-DF2 against r²SCAN+rVV10": {"on_each_member's_sign": {"agree": 4, "disagree": 0}, "on_each_pair's_order": {"agree": 6, "disagree": 0}, "mean_difference": -0.837, "mean_absolute_difference_as_percent_of_the_mean_size": 20.5, "mean_absolute_difference_in_changes_between_members_as_percent_of_their_mean_size": 5.3}, "ωB97M-V against r²SCAN+rVV10": {"on_each_member's_sign": {"agree": 4, "disagree": 0}, "on_each_pair's_order": {"agree": 6, "disagree": 0}, "mean_difference": -0.01, "mean_absolute_difference_as_percent_of_the_mean_size": 0.6, "mean_absolute_difference_in_changes_between_members_as_percent_of_their_mean_size": 5.1}, "RPBE against r²SCAN+rVV10": {"on_each_member's_sign": {"agree": 4, "disagree": 0}, "on_each_pair's_order": {"agree": 6, "disagree": 0}, "mean_difference": -2.15, "mean_absolute_difference_as_percent_of_the_mean_size": 52.6, "mean_absolute_difference_in_changes_between_members_as_percent_of_their_mean_size": 10.7}}}, {"quantity": "the energy to take up the last ligand from another reagent, in eV", "methods_and_checks": ["A model of a step in thermal atomic layer etching. Materials and reagents are varied systematically, so this pair needn't be a known or workable etch. Each value is the energy of its equation's right side less the left, so a large positive one is a very unfavourable step. What isn't in square brackets is a gas. Each gas is the one written molecule, though some would condense or form dimers, as those of Al and Ga do strongly. Plane-wave PAW DFT, with no zero-point terms. Learned potentials proposed the structures, r²SCAN+rVV10 converged them, and any other method is a single point on those. RPBE has no dispersion term, so can put a state that dispersion binds, as it does a large adsorbed molecule, far too high. This sort missed our check against the temperatures at which chlorosilanes and TiCl₄ begin to etch fluoride powders, which tests only an order. Over 17 cases, the energy of an atom's whole removal from one flat face in r²SCAN+rVV10 put 28 of 38 like pairs (74%) in the measured order, where the mark was 75% and chance gives 50%. Those cases rest on seven slabs, and no other ligand or sort of surface was tested. With two or more ligands on the atom, one search alone can miss a far lower form. "], "members": [{"member": "1", "note": "[surface] + Si(CH₃)₃(OCH₃) → [Hf with 1 OCH₃] + SiF(CH₃)₃. Its own record lists a doubt.", "r²SCAN+rVV10": -0.52, "HSE06-D3(BJ)": -0.54, "rev-vdW-DF2": -0.5, "RPBE": -0.37}, {"member": "2", "note": "[Hf with 1 OCH₃] + Si(CH₃)₃(OCH₃) → [Hf with 2 OCH₃] + SiF(CH₃)₃. Its own record lists a doubt.", "r²SCAN+rVV10": -0.47, "HSE06-D3(BJ)": -0.43, "rev-vdW-DF2": -0.45, "RPBE": -0.2, "ωB97M-V": -0.47}, {"member": "3", "note": "[Hf with 2 OCH₃] + Si(CH₃)₃(OCH₃) → [Hf with 3 OCH₃] + SiF(CH₃)₃. Its own record lists a doubt.", "r²SCAN+rVV10": -0.24, "HSE06-D3(BJ)": -0.27, "rev-vdW-DF2": -0.24, "RPBE": -0.1, "ωB97M-V": -0.23}, {"member": "4", "note": "[Hf with 3 OCH₃] + Si(CH₃)₃(OCH₃) → [Hf with 4 OCH₃] + SiF(CH₃)₃. By a learned potential, the surface with 4 OCH₃ on its Hf atom and 4 F fewer is metastable by about 0.3 eV. Its own record lists a doubt.", "r²SCAN+rVV10": -0.04, "HSE06-D3(BJ)": -0.01, "rev-vdW-DF2": 0.0, "RPBE": 0.44, "ωB97M-V": -0.05}]}, {"quantity": "the energy of the whole removal from this site by that reagent, in eV", "methods_and_checks": ["A model of a step in thermal atomic layer etching. Materials and reagents are varied systematically, so this pair needn't be a known or workable etch. Each value is the energy of its equation's right side less the left, so a large positive one is a very unfavourable step. What isn't in square brackets is a gas. Each gas is the one written molecule, though some would condense or form dimers, as those of Al and Ga do strongly. Plane-wave PAW DFT, with no zero-point terms. Learned potentials proposed the structures, r²SCAN+rVV10 converged them, and any other method is a single point on those. RPBE has no dispersion term, so can put a state that dispersion binds, as it does a large adsorbed molecule, far too high. This sort missed our check against the temperatures at which chlorosilanes and TiCl₄ begin to etch fluoride powders, which tests only an order. Over 17 cases, the energy of an atom's whole removal from one flat face in r²SCAN+rVV10 put 28 of 38 like pairs (74%) in the measured order, where the mark was 75% and chance gives 50%. Those cases rest on seven slabs, and no other ligand or sort of surface was tested. With two or more ligands on the atom, one search alone can miss a far lower form. "], "members": [{"member": "1", "note": "[surface] + Si(CH₃)₃(OCH₃) → [vacancy] + HfF₃(OCH₃) + SiF(CH₃)₃. Its own record lists a doubt.", "r²SCAN+rVV10": 2.81, "HSE06-D3(BJ)": 2.53, "rev-vdW-DF2": 2.06, "ωB97M-V": 2.87}, {"member": "2", "note": "[surface] + 2 Si(CH₃)₃(OCH₃) → [vacancy] + HfF₂(OCH₃)₂ + 2 SiF(CH₃)₃. Its own record lists a doubt.", "r²SCAN+rVV10": 2.71, "HSE06-D3(BJ)": 2.42, "rev-vdW-DF2": 1.97, "ωB97M-V": 2.77}, {"member": "3", "note": "[surface] + 3 Si(CH₃)₃(OCH₃) → [vacancy] + HfF(OCH₃)₃ + 3 SiF(CH₃)₃. Its own record lists a doubt.", "r²SCAN+rVV10": 2.67, "HSE06-D3(BJ)": 2.38, "rev-vdW-DF2": 1.95, "ωB97M-V": 2.74}, {"member": "4", "note": "[surface] + 4 Si(CH₃)₃(OCH₃) → [vacancy] + Hf(OCH₃)₄ + 4 SiF(CH₃)₃. Its own record lists a doubt.", "r²SCAN+rVV10": 2.69, "HSE06-D3(BJ)": 2.39, "rev-vdW-DF2": 1.99, "ωB97M-V": 2.77}]}]}